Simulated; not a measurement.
{"property": "binding of a point defect to a dislocation", "host": "GaN", "host_structure": "wurtzite", "dislocation": "threading edge (a-type) dislocation", "burgers_vector": "1/3⟨11-20⟩, 3.18 Å long", "line": "[0001]", "glide_plane": "{1-100}", "form": "8 ring (rings as seen along the line), which in r²SCAN lies 0.12 eV/Å above the lowest form found", "defect": "interstitial Li", "series": ["Interstitials at the threading edge (a-type) dislocation (8 ring) in GaN, by defect", "Interstitial Li at the dislocations of GaN, by dislocation"], "definition": "The defect's energy in the perfect crystal less that at its best place found at the core, each over the same cell without it, so that a positive value means attraction. The defect is defined by the atoms added and removed, and may take any shape. The main value has the Fermi level at the middle of each method's own gap, and on each side the charge that HSE06 makes stable there, among those found. The cores' own bands keep their filling.", "cell": "A periodic cell of 680 atoms, 10.4 Å long along the line, has two straight dislocations of opposite sign. Each lies 18 Å from the nearest other, and the cell was strained to cancel its mean stress, except along the line. One dislocation takes the defect.", "method": "Plane-wave PAW DFT in our DFT code, at 0 K, with no vibrations or spin–orbit coupling. Every run has a cutoff of 330 eV (the middle of its fade, and below the program's default for many elements) and Gaussian smearing of 0.01 eV. r²SCAN relaxed the structures, at its own lattice. The values in HSE06 and a dielectric-dependent r²SCAN hybrid (18.4% exact exchange, which is 1/ε∞ in r²SCAN) are single points on those. Each supercell's energy follows our DFT code's search for lower electronic states, magnetic ones included. The reference is a perfect supercell of 672 atoms with the same length along the line. Forces are under 0.02 eV/Å, at the k-point (¼, ¼, ¼). Charged cells have Kumagai and Oba's correction, with r²SCAN's static permittivity (a mean of 9.9), and the two cells are aligned by the potential at the atoms farthest from the cores. A charge counts only where our own test finds its carriers bound to the defect, and not spread through the cell or along a core. A carrier that only a hybrid's own relaxation would trap is missed.", "search": "At the core the learned potential PET-MAD made 96 relaxations, from unlike hollows and other places and from random leaps. At each charge of the main search another learned potential relaxed 76 starts. In 176 more in all, the interstitial had changed places with a near atom. DFT relaxed 14 structures: the lowest of those, and at other charges its own lowest and some with a bond opened. The perfect crystal was searched likewise, with 2 in DFT.", "known_errors": "This kind of calculation missed its small check against measurements. In Si, r²SCAN binds neutral O 44% and neutral B 90% more strongly than measured, and neutral Au 53% more weakly, though measurements average over sites. A weaker check of sites, mostly against images of nitride alloys, passed with 9 of 10: in eight cases in GaN, AlN and diamond (four from one experiment) r²SCAN puts the solute on the observed side of the core, as its size alone would, and in GaN it picks the dislocation that gathers more Al, but not the one that gathers more Mg. Binding energies in other hosts, and the charge levels, are unchecked. In 15 repeats, a cell with 1.8 times the atoms changed r²SCAN's binding by 0.025 eV (3%) on average, and by up to 0.08 eV (20%) for a charged dopant in GaAs. In 5, a longer line changed it by 0.016 eV (1%) on average. In 29 random cases, two searches from different seeds, one twice as wide and neither with exchanges of atoms, gave main values within 0.05 eV in 25. For a vacancy and an interstitial in SiC they differed by 0.6 and 0.7 eV (19 and 66%). In 6 cases the energy at some charge differed by over 0.1 eV, so the other charges and the levels are less sure. On 67 bindings in 14 semiconductors, r²SCAN in VASP differed by 0.024 eV (2%) on average, and at most by 0.18 eV (43%), for Cu in InP. That leaves out five in which VASP ended in another spin state, and those in which it gave no value. In 58 tests of r²SCAN, PBEsol and RPBE on small cells, these settings gave forces within 0.5% of those at 600 eV with the default cores.", "doubts": ["Some of these results are doubtful; see the notes after them."], "charge": {"at_the_core": 1, "in_the_perfect_crystal": 1}, "binding_energy_eV": {"r²SCAN": 2.19, "HSE06": 2.18, "dielectric-dependent r²SCAN hybrid": 2.26}, "agreement": "All find attraction. They span 0.08 eV, or 4% of their mean size.", "by_charge": {"+1": {"r²SCAN at the core": "2 N at 1.88–1.90 Å, 0.0 μB", "r²SCAN in the perfect crystal": "3 N + 6 Ga at 1.95–2.40 Å, 0.0 μB", "binding_eV": {"r²SCAN": 2.19, "HSE06": 2.18}}, "0": {"r²SCAN at the core": "2 N at 1.90–1.91 Å, 1.0 μB", "r²SCAN in the perfect crystal": "leaves electrons in a band"}, "−1": {"r²SCAN at the core": "2 N at 1.90–1.92 Å, 0.0 μB", "r²SCAN in the perfect crystal": "not calculated"}, "−2": {"r²SCAN at the core": "2 N at 1.89–1.90 Å, 1.0 μB, but not stable while the clean core is neutral, so the core itself may hold these carriers", "r²SCAN in the perfect crystal": "not calculated"}, "−3": {"r²SCAN at the core": "3 N at 1.86–1.91 Å, 0.0 μB, but not stable while the clean core is neutral, so the core itself may hold these carriers", "r²SCAN in the perfect crystal": "not calculated"}}, "charge_levels": {"about": "Transitions between the charges that count, in eV above the perfect crystal's valence edge, so with no shallow, hydrogen-like ones. HSE06 has only the charges that r²SCAN makes stable in or near its gap, at the core or in the crystal. The core's are given only within the window in which the clean core stays neutral, as judged by the clean array's bands and by opening or forming a bond to trap two carriers, with like trials of one. Here it's narrowed by a deeper trap, which separate runs found by relaxing a guest's charged form without the guest.", "r²SCAN": {"crystal's_gap": 2.37, "in_the_perfect_crystal": "none found", "window": [0.5, 2.03], "at_the_core": {"+1/0": 1.58, "0/−1": 1.66}, "binding_eV_with_the_Fermi_level_at_the_window's_ends": [2.19, 3.02]}, "HSE06": {"crystal's_gap": 3.21, "in_the_perfect_crystal": "none found", "window": [0.65, 2.76], "at_the_core": {"+1/0": 2.2, "0/−1": 2.22}, "binding_eV_with_the_Fermi_level_at_the_window's_ends": [2.18, 3.28]}}, "structures_in_r²SCAN": {"about": "Of the main states. Atoms are given in Å from the guest, with z along the line, and at the core y normal to {1-100}. The crystal's nearest neighbours are 1.95 Å apart. An interstitial's clean site is the six nearest atoms of the clean cell. A Löwdin charge depends on its basis, and suits only a comparison of the two places.", "clean_core": {"period_ang": 5.18, "in_5.18_ang_of_line": {"rings_of_3_4_5_or_7_atoms": {}, "atoms_without_their_four_usual_neighbours": {"Ga bonded to 3 N": 1, "N bonded to 3 Ga": 1}}, "shortest_and_longest_bonds_ang": {"Ga–N": [1.82, 2.22]}, "least_and_greatest_bond_angle_deg": [90, 129]}, "at_the_core": {"ang_from_the_core's_middle": 1.3, "side": "away from the extra half-plane (stretched)", "clean_site's_Voronoi_volume_percent_over_the_crystal's": 11.1, "electron's_potential_energy_at_the_clean_site_over_the_far_atoms'_eV": -0.13, "nearest_atoms": "2 N at 1.88–1.90 Å", "host_atoms_that_moved_over_0.3_bonds": 6, "Lowdin_charge_e": 0.79, "moment_added_to_the_cell_muB": 0.0, "charge_correction_eV": 0.05, "atoms": ["Li 0.00 0.00 0.00", "N -0.99 1.31 -0.93", "N -0.16 -1.64 -0.94", "N 2.06 0.13 1.56", "Ga 2.58 0.02 -0.21", "Ga -2.66 0.47 -0.33", "Ga 1.24 -2.71 -0.31", "Ga -1.10 1.44 2.45", "Ga -1.69 -2.53 -0.31", "N -2.58 0.44 1.65", "Ga -0.53 3.07 -0.30", "Ga -0.18 -1.96 2.48", "Ga -1.07 1.41 -2.78", "N 2.67 -1.65 -1.01", "Ga -0.16 -1.90 -2.76", "N 1.25 -2.75 1.60", "N -3.05 -1.35 -0.94", "N -1.71 -2.57 1.62"]}, "in_the_perfect_crystal": {"nearest_atoms": "3 N + 6 Ga at 1.95–2.40 Å", "host_atoms_that_moved_over_0.3_bonds": 0, "Lowdin_charge_e": 0.83, "moment_added_to_the_cell_muB": 0.0, "charge_correction_eV": 0.06, "atoms": ["Li 0.00 0.00 0.00", "N 1.56 0.90 0.73", "N -1.56 0.90 0.73", "N 0.00 -1.80 0.73", "Ga 1.68 0.97 -1.28", "Ga -1.68 0.97 -1.28", "Ga 0.00 -1.94 -1.28", "Ga 0.00 1.92 1.44", "Ga 1.66 -0.96 1.44", "Ga -1.66 -0.96 1.44", "N 1.58 -0.91 -1.83", "N 0.00 1.82 -1.83", "N -1.58 -0.91 -1.83"]}}, "notes_on_the_results": {"doubts": ["With the guest taken out again, the dislocation relaxed up to 0.29 eV below the clean cell in r²SCAN. In every method such a fall is taken off the binding of each state whose core has changed in that way, which for the main one is 0.29 eV in r²SCAN, 0.48 eV in HSE06 and 0.87 eV in the dielectric-dependent r²SCAN hybrid. A state that is only about halfway there is unsure by the whole fall, and a level includes any difference between its two charges' falls.", "Atoms over two bonds from the defect moved by up to 0.7 Å, so the core has shifted or been rebuilt, and the value holds for one defect in each 10 Å of line."]}, "run_times": ["r²SCAN relaxation of the host alone in the dipole's cell, with a search for lower electronic states, in our DFT code (680 atoms): 1,029 s on 32 vCPUs (AMD EPYC).", "a search of a defect's sites and shapes, with the learned potential PET-MAD, 2 runs (672 to 680 atoms): 208 to 827 s each on 16 vCPUs (AMD EPYC).", "r²SCAN relaxation of the defect in the dipole's cell, with a search for lower electronic states, in our DFT code, 14 runs (681 atoms): 41 to 171 s each on one H100.", "relaxations with a learned potential, and not DFT, 15 runs (673 to 681 atoms): 6 to 56 s each on one shared H100.", "r²SCAN relaxation of the host after the guest has left, in the dipole's cell, with a search for lower electronic states, in our DFT code, 6 runs (680 atoms): 40 to 62 s each on one H100.", "HSE06 single point of the defect in the dipole's cell, with a search for lower electronic states, in our DFT code, 4 runs (681 atoms): 86 to 133 s each on one H100.", "HSE06 single point of the host alone in the dipole's cell, with a search for lower electronic states, in our DFT code (680 atoms): 77 s on one H200.", "HSE06 single point of the host after the guest has left, in the dipole's cell, with a search for lower electronic states, in our DFT code (680 atoms): 85 s on one H100.", "r²SCAN relaxation of carriers that the clean core traps, in the dipole's cell, with a search for lower electronic states, in our DFT code, 2 runs (680 atoms): 3,060 to 13,334 s each on 32 vCPUs (AMD EPYC).", "r²SCAN relaxation of carriers that the clean core traps, in the dipole's cell, with a search for lower electronic states, in our DFT code, 7 runs (680 atoms): 47 to 89 s each on one H100.", "HSE06 single point of carriers that the clean core traps, in the dipole's cell, with a search for lower electronic states, in our DFT code (680 atoms): 86 s on one H100.", "dielectric-dependent r²SCAN hybrid single point of the defect in the dipole's cell, with a search for lower electronic states, in our DFT code (681 atoms): 114 s on one H100.", "dielectric-dependent r²SCAN hybrid single point of the host alone in the dipole's cell, with a search for lower electronic states, in our DFT code (680 atoms): 110 s on one H100.", "dielectric-dependent r²SCAN hybrid single point of the host after the guest has left, in the dipole's cell, with a search for lower electronic states, in our DFT code (680 atoms): 108 s on one H100.", "r²SCAN relaxation of the host alone in the perfect supercell, with a search for lower electronic states, in our DFT code (672 atoms): 531 s on 32 vCPUs (AMD EPYC).", "r²SCAN relaxation of the defect in the perfect supercell, with a search for lower electronic states, in our DFT code, 2 runs (673 atoms): 898 to 1,296 s each on 32 vCPUs (AMD EPYC).", "HSE06 single point of the defect in the perfect supercell, with a search for lower electronic states, in our DFT code (673 atoms): 83 s on one H100.", "HSE06 single point of the host alone in the perfect supercell, with a search for lower electronic states, in our DFT code (672 atoms): 81 s on one H100.", "dielectric-dependent r²SCAN hybrid single point of the defect in the perfect supercell, with a search for lower electronic states, in our DFT code (673 atoms): 112 s on one H100.", "dielectric-dependent r²SCAN hybrid single point of the host alone in the perfect supercell, with a search for lower electronic states, in our DFT code (672 atoms): 99 s on one H200."]}